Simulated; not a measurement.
{"formula": "VMo2B2", "space_group": "Cmmm", "property": "electric field gradients and quadrupole couplings", "method": {"name": "r²SCAN", "program": "dft", "known_error": "In our tests on 74 crystals, 83 quadrupole couplings of various elements lay typically 10% from the measured ones, and within 25% four times in five, though small ones can be far off."}, "notes": ["The gradients are for atoms at rest. Vzz is the tensor's principal value of largest size. A coupling is the size of eQVzz/h, for the isotope's tabulated quadrupole moment Q (Stone, IAEA, INDC(NDS)-0833, 2021)."], "caution": "Some of these results are doubtful; see the notes after them.", "values": {"sites": {"V": {"Vzz_1e21_V_per_m2": -0.71, "asymmetry": 0.41, "isotope": "51V", "quadrupole_coupling_size_MHz": 0.888, "highest_NQR_line_MHz": 0.187}, "Mo": {"Vzz_1e21_V_per_m2": 1.54, "asymmetry": 0.31, "isotope": "95Mo", "quadrupole_coupling_size_MHz": 0.821, "highest_NQR_line_MHz": 0.242}, "B": {"Vzz_1e21_V_per_m2": 0.21, "asymmetry": 0.2, "Vzz_axis": "along a", "isotope": "11B", "quadrupole_coupling_size_MHz": 0.206, "highest_NQR_line_MHz": 0.103}}}, "structure": {"cell": {"a": 3.075, "b": 11.369, "c": 3.116}, "sites": [["V", "2a", 0, 0, 0], ["Mo", "4j", 0, 0.3616, 0.5], ["B", "4i", 0, 0.2056, 0]], "relaxed_in": "r²SCAN", "starting_structure": "a calculated one from the Alexandria database"}, "ground_state": {"method": "r²SCAN", "program": "dft", "energy_above_hull_meV_per_atom": 74, "magnetic_order": "none"}, "notes_on_the_results": {"notes": ["By Löwdin's projections, B's p orbital along the axis of Vzz holds 0.82 electrons, and the two across it 0.91 each on average. These counts move charge from anions to cations, so they compare only between sites with like neighbours, and to about 0.03 electron. In our tests an imbalance of under 0.2 electron followed the gradient poorly.", "At V and Mo, a coarser mesh of k-points may change the gradient by up to a quarter, or by 0.04 × 10²¹ V/m² where it is small.", "The remaining notes are on the crystal's structure and ground state.", "The crystal lies 74 meV per atom above another structure of this formula, one built by analogy with a form of Mo₂CrB₂, in space group P4/mbm."]}, "run_times": {"this_property": ["r²SCAN single point with electric field gradients (5 atoms, 7,290 k-points): 5 s on 16 vCPUs (AMD EPYC).", "r²SCAN single point with electric field gradients (5 atoms, 3,528 k-points): 22 s on 4 vCPUs (Intel Xeon).", "r²SCAN single point (5 atoms, 1,728 k-points): 17 s on 4 vCPUs (Intel Xeon).", "Together these used 3.9 vCPU-minutes."]}}